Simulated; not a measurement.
{"formula": "BaScZn10", "space_group": "Pmmm", "property": "plasma frequency and Fermi velocity", "method": {"name": "r²SCAN", "program": "The DFT code and BoltzTraP2 26.3.1", "known_error": "In our tests on 28 metals, its plasma frequencies missed the measured ones by 13% in the median and were mostly too high, most of all in the magnets Fe and FeSn, at 1.7 and 2.6 times the measured."}, "notes": ["BoltzTraP2 interpolated the bands from 2924 irreducible k-points. The sums over the Fermi surface are at 300 K, without spin–orbit coupling. The plasma frequency is Drude's, unscreened. All electrons are taken to have one mean free path λ, which isn't calculated. Correlations that make electrons heavier are left out."], "structure": {"cell": {"a": 4.166, "b": 5.436, "c": 9.312}, "sites": [["Ba", "1a", 0, 0, 0], ["Sc", "1g", 0, 0.5, 0.5], ["Zn", "1d", 0.5, 0, 0.5], ["Zn", "1f", 0.5, 0.5, 0], ["Zn", "2q", 0, 0, 0.349], ["Zn", "2r", 0, 0.5, 0.1882], ["Zn", "4v", 0.5, 0.2652, 0.2742]], "relaxed_in": "r²SCAN", "starting_structure": "a calculated one from the Alexandria database"}, "values": {"plasma_frequency_eV": 4.26, "rms_fermi_velocity_1e5_m_per_s": 5.75, "resistivity_times_mean_free_path_1e-16_ohm_m2": 17.2, "lowest_plasma_frequency_eV": 3.29, "highest_plasma_frequency_eV": 5.11, "resistivity_times_mean_free_path_along_best_axis_1e-16_ohm_m2": 13.5, "resistivity_times_mean_free_path_along_worst_axis_1e-16_ohm_m2": 23.9}, "ground_state": {"method": "r²SCAN", "program": "dft", "energy_above_hull_meV_per_atom": 79, "magnetic_order": "none"}, "notes_on_the_results": {"notes": ["The plasma frequency is 5.11 eV along a, 4.19 along b and 3.29 along c, with a root mean square of 4.26. On their own k-mesh, these sums have 0.37 states per eV and atom at the Fermi level.", "The resistivity times λ is 13.5 × 10⁻¹⁶ Ω m² along a, 16.9 along b and 23.9 along c, with a harmonic mean of 17.2."]}, "run_times": {"this_property": ["r²SCAN single point with band energies, 10 runs (12 atoms, 210 k-points): from 10 s (bands at 180 k-points) to 95 s (bands at 1,462 k-points) on 16 vCPUs, summing to 6.2 min.", "BoltzTraP2, band interpolation and Boltzmann transport, 5 runs (12 atoms): from 5 s (6 bands, 75 irreducible k-points) to 72 s (7 bands, 2,924 irreducible k-points) on 4 vCPUs (AMD EPYC), summing to 1.8 min.", "Together these used 1.8 vCPU-hours."]}}